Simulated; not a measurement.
{"formula": "LaYS3", "space_group": "P2_1/m", "property": "spin–orbit splittings at the band edges", "method": {"name": "r²SCAN with spin–orbit coupling", "program": "dft", "known_error": "In our tests on 11 semiconductors with no atom heavier than tellurium, r²SCAN's split-off energies were typically 5% under the measured ones (in Carrier and Wei, arXiv:cond-mat/0403409), while its gaps are usually too narrow, and its spin splittings have had only one test against measurement (Sakano et al., arXiv:1205.3005)."}, "notes": ["The bands, and so the gap, were made self-consistent with spin–orbit coupling, with no atom moved.", "The crystal has an inversion, which with time reversal keeps every level twofold, so no band's spins are split.", "The remaining notes are on the crystal's structure and ground state.", "A crystal with this formula and space group has been made, but this one began from another, predicted structure, and needn't have the same arrangement of atoms.", "The gap in r²SCAN+rVV10 is typically 20 to 30% too narrow, by our tests."], "values": {"r²SCAN_gap_without_the_coupling_eV": 1.23, "r²SCAN_gap_with_the_coupling_eV": 1.22, "valence_top_at": "Γ", "conduction_bottom_at": "Γ", "valence_spin_splitting_meV": 0, "valence_spin_splitting_coefficient_α_eV_Å": 0, "conduction_spin_splitting_meV": 0, "conduction_spin_splitting_coefficient_α_eV_Å": 0}, "structure": {"cell": {"a": 7.911, "b": 4.001, "c": 7.915, "beta": 94.98}, "sites": [["La", "2e", 0.2287, 0.25, 0.3745], ["Y", "2e", 0.3264, 0.25, 0.852], ["S", "2e", 0.0262, 0.25, 0.6842], ["S", "2e", 0.613, 0.25, 0.3726], ["S", "2e", 0.679, 0.25, 0.9078]], "relaxed_in": "r²SCAN+rVV10", "starting_structure": "a calculated one from the Alexandria database"}, "ground_state": {"method": "r²SCAN+rVV10", "program": "dft", "energy_above_hull_meV_per_atom": 38, "magnetic_order": "none"}, "notes_on_the_results": {"notes": ["Without the coupling, neither edge is a threefold level that lies clear of the other bands, so no split-off energy is given.", "The remaining notes are on the crystal's structure and ground state.", "The crystal lies 38 meV per atom above another structure of this formula, one from the Materials Project in space group P2_1/m too but with its atoms arranged differently."]}, "run_times": {"this_property": ["r²SCAN single point, 2 runs (10 atoms): 7 s (40 k-points) and 13 s (168 k-points) on 4 vCPUs.", "r²SCAN single point with band energies (10 atoms, 40 k-points, bands at 102 k-points): 9 s on 16 vCPUs (AMD EPYC).", "r²SCAN single point with band energies (10 atoms, 40 k-points, bands at 5 k-points): 7 s on 4 vCPUs (AMD EPYC).", "r²SCAN+SOC single point with band energies (10 atoms, 40 k-points, with a search for the band edges over many further k-points): 13 s on 16 vCPUs (AMD EPYC).", "Together these used 7.7 vCPU-minutes."]}}